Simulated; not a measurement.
{"series": "abstraction by a radical, as the reaction changes (crystal: Si; face: (001)-2×1; cover of the other sites: H; at a surface Ge atom next to Ge)", "what_changes": "the reaction", "about": "These values are gathered from the members' own records, and the series may have further members that aren't given here. A pair of members is compared in the methods that have both. The methods disagree on it if two put it in opposite orders, each by more than any stated margin, and it's otherwise too close to tell if one is within that margin. Signs are counted likewise. A percentage is null where the mean size is within the margin. Agreement between methods doesn't show that they're right.", "quantities": [{"quantity": "the largest rise on the whole way from the reactants to the products, any desorption included, in eV", "methods_and_checks": ["Plane-wave PAW DFT on slabs in VASP 6.6.1, with no zero-point terms. A learned potential proposed the structures, r²SCAN+rVV10 converged them, and any other method is a single point on those. This sort of step missed our check against measurements. Against 3 measured activation energies for an H atom to take hydrogen from silicon or diamond, with zero-point terms added and the lowest of our mechanisms for each, r²SCAN+rVV10 was off by 0.15 eV on average (131% of their mean size), and too low in each. Most of that error is diamond's, as silicon has almost no barrier. These checks, and any counts of repeated searches, are from calculations in our DFT code, another code. On our DFT code's structures for 81 cases, VASP's barriers and energies differed from that code's by a mean 0.016 eV in r²SCAN+rVV10 (1.4% of their mean size), by 0.009 eV or less in HSE06-D3(BJ) and RPBE (under 1%), and by 0.031 eV in rev-vdW-DF2 (3%). In the 38 quickest of 64 cases that were repeated whole, r²SCAN+rVV10's values differed by a median 0.013 eV (1%). But three of those searches ended with another path or site, and had values up to fourfold, or 1.5 eV, apart. RPBE has no dispersion term, so can put a state that dispersion binds, as it does a large adsorbed molecule, far too high. The methods' agreement is therefore also counted without it. A value “on a cluster” is a hybrid's on the slab, corrected to the named method on a cluster that is cut from it, and so isn't independent of that hybrid's."], "members": [{"member": "CH₃(g) + H* → CH₄(g)", "r²SCAN+rVV10": 0.11, "CCSD(T) on a cluster": 0.14, "HSE06-D3(BJ)": 0.16, "rev-vdW-DF2": 0.13, "RPBE": 0.12, "ωB97M-V on a cluster": 0.13}, {"member": "GeH₃(g) + H* → GeH₄(g)", "note": "No saddle was found.", "r²SCAN+rVV10": 0.21, "CCSD(T) on a cluster": 0.27, "HSE06-D3(BJ)": 0.31, "rev-vdW-DF2": 0.21, "RPBE": 0.0, "ωB97M-V on a cluster": 0.28}], "agreement": {"margin": 0.03, "all methods but CCSD(T) on a cluster and RPBE and ωB97M-V on a cluster": {"on_each_member's_sign": {"agree": 2, "disagree": 0}, "on_each_pair's_order": {"agree": 1, "disagree": 0}}, "all methods": {"on_each_member's_sign": {"agree": 1, "disagree": 0, "too_close_to_tell": 1}, "on_each_pair's_order": {"agree": 0, "disagree": 1}}, "HSE06-D3(BJ) against r²SCAN+rVV10": {"on_each_member's_sign": {"agree": 2, "disagree": 0}, "on_each_pair's_order": {"agree": 1, "disagree": 0}, "mean_difference": 0.075, "mean_absolute_difference_as_percent_of_the_mean_size": 46.9, "mean_absolute_difference_in_changes_between_members_as_percent_of_their_mean_size": 50.0}, "rev-vdW-DF2 against r²SCAN+rVV10": {"on_each_member's_sign": {"agree": 2, "disagree": 0}, "on_each_pair's_order": {"agree": 1, "disagree": 0}, "mean_difference": 0.01, "mean_absolute_difference_as_percent_of_the_mean_size": 6.3, "mean_absolute_difference_in_changes_between_members_as_percent_of_their_mean_size": 20.0}, "CCSD(T) on a cluster against r²SCAN+rVV10": {"on_each_member's_sign": {"agree": 2, "disagree": 0}, "on_each_pair's_order": {"agree": 1, "disagree": 0}, "mean_difference": 0.045, "mean_absolute_difference_as_percent_of_the_mean_size": 28.1, "mean_absolute_difference_in_changes_between_members_as_percent_of_their_mean_size": 30.0}, "RPBE against r²SCAN+rVV10": {"on_each_member's_sign": {"agree": 1, "disagree": 0, "too_close_to_tell": 1}, "on_each_pair's_order": {"agree": 0, "disagree": 1}, "mean_difference": -0.1, "mean_absolute_difference_as_percent_of_the_mean_size": 68.7, "mean_absolute_difference_in_changes_between_members_as_percent_of_their_mean_size": 220.0}, "ωB97M-V on a cluster against r²SCAN+rVV10": {"on_each_member's_sign": {"agree": 2, "disagree": 0}, "on_each_pair's_order": {"agree": 1, "disagree": 0}, "mean_difference": 0.045, "mean_absolute_difference_as_percent_of_the_mean_size": 28.1, "mean_absolute_difference_in_changes_between_members_as_percent_of_their_mean_size": 50.0}}}, {"quantity": "the reaction energy, in eV", "methods_and_checks": ["Plane-wave PAW DFT on slabs in VASP 6.6.1, with no zero-point terms. A learned potential proposed the structures, r²SCAN+rVV10 converged them, and any other method is a single point on those. This sort of step missed our check against measurements. Against 3 measured activation energies for an H atom to take hydrogen from silicon or diamond, with zero-point terms added and the lowest of our mechanisms for each, r²SCAN+rVV10 was off by 0.15 eV on average (131% of their mean size), and too low in each. Most of that error is diamond's, as silicon has almost no barrier. These checks, and any counts of repeated searches, are from calculations in our DFT code, another code. On our DFT code's structures for 81 cases, VASP's barriers and energies differed from that code's by a mean 0.016 eV in r²SCAN+rVV10 (1.4% of their mean size), by 0.009 eV or less in HSE06-D3(BJ) and RPBE (under 1%), and by 0.031 eV in rev-vdW-DF2 (3%). In the 38 quickest of 64 cases that were repeated whole, r²SCAN+rVV10's values differed by a median 0.013 eV (1%). But three of those searches ended with another path or site, and had values up to fourfold, or 1.5 eV, apart. RPBE has no dispersion term, so can put a state that dispersion binds, as it does a large adsorbed molecule, far too high. The methods' agreement is therefore also counted without it. A value “on a cluster” is a hybrid's on the slab, corrected to the named method on a cluster that is cut from it, and so isn't independent of that hybrid's."], "members": [{"member": "CH₃(g) + H* → CH₄(g)", "r²SCAN+rVV10": -1.46, "CCSD(T) on a cluster": -1.48, "HSE06-D3(BJ)": -1.56, "rev-vdW-DF2": -1.62, "RPBE": -1.63, "ωB97M-V on a cluster": -1.57}, {"member": "GeH₃(g) + H* → GeH₄(g)", "r²SCAN+rVV10": -0.53, "CCSD(T) on a cluster": -0.54, "HSE06-D3(BJ)": -0.55, "rev-vdW-DF2": -0.59, "RPBE": -0.59, "ωB97M-V on a cluster": -0.54}], "agreement": {"margin": 0.03, "all methods but CCSD(T) on a cluster and RPBE and ωB97M-V on a cluster": {"on_each_member's_sign": {"agree": 2, "disagree": 0}, "on_each_pair's_order": {"agree": 1, "disagree": 0}}, "all methods": {"on_each_member's_sign": {"agree": 2, "disagree": 0}, "on_each_pair's_order": {"agree": 1, "disagree": 0}}, "HSE06-D3(BJ) against r²SCAN+rVV10": {"on_each_member's_sign": {"agree": 2, "disagree": 0}, "on_each_pair's_order": {"agree": 1, "disagree": 0}, "mean_difference": -0.06, "mean_absolute_difference_as_percent_of_the_mean_size": 6.0, "mean_absolute_difference_in_changes_between_members_as_percent_of_their_mean_size": 8.6}, "rev-vdW-DF2 against r²SCAN+rVV10": {"on_each_member's_sign": {"agree": 2, "disagree": 0}, "on_each_pair's_order": {"agree": 1, "disagree": 0}, "mean_difference": -0.11, "mean_absolute_difference_as_percent_of_the_mean_size": 11.1, "mean_absolute_difference_in_changes_between_members_as_percent_of_their_mean_size": 10.8}, "CCSD(T) on a cluster against r²SCAN+rVV10": {"on_each_member's_sign": {"agree": 2, "disagree": 0}, "on_each_pair's_order": {"agree": 1, "disagree": 0}, "mean_difference": -0.015, "mean_absolute_difference_as_percent_of_the_mean_size": 1.5, "mean_absolute_difference_in_changes_between_members_as_percent_of_their_mean_size": 1.1}, "RPBE against r²SCAN+rVV10": {"on_each_member's_sign": {"agree": 2, "disagree": 0}, "on_each_pair's_order": {"agree": 1, "disagree": 0}, "mean_difference": -0.115, "mean_absolute_difference_as_percent_of_the_mean_size": 11.6, "mean_absolute_difference_in_changes_between_members_as_percent_of_their_mean_size": 11.8}, "ωB97M-V on a cluster against r²SCAN+rVV10": {"on_each_member's_sign": {"agree": 2, "disagree": 0}, "on_each_pair's_order": {"agree": 1, "disagree": 0}, "mean_difference": -0.06, "mean_absolute_difference_as_percent_of_the_mean_size": 6.0, "mean_absolute_difference_in_changes_between_members_as_percent_of_their_mean_size": 10.8}}}]}